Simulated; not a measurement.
{"formula": "C10H10Br4MnN2", "space_group": "C2/c", "property": "dielectric response", "method": {"name": "r²SCAN+rVV10 finite displacements for the vibrations and the Born charges, by forces and Berry phases, and HSE06 perturbation theory for the electronic permittivity, at 0 K, in its magnetic order", "program": "dft", "known_error": "In our tests of this method on magnetic insulators in which HSE06 gave a value, most of them with a U, the electronic permittivity was typically 5% from the measured one (12 crystals, whose mean errors reached 10%), and the static one typically 7% (15, many measured at room temperature, whose mean errors reached 21%), but no tested crystal was molecular or hydrogen-bonded or was made of layers or chains."}, "notes": ["Perturbation theory here doesn't take r²SCAN with spin, so the electronic permittivity is HSE06's, on the same structure.", "Harmonic stretches of bonds to H lie several per cent above the real ones.", "Any group that turns in the real crystal, and would add to the static permittivity, is held here in one orientation.", "The indices and the reflectance, at normal incidence, hold well below the gap and above the vibrations, and the polarisability is by Clausius and Mossotti's relation. A single permittivity is a mean over directions, and the single index and the reflectance follow from the mean electronic permittivity. The principal indices are listed lowest first, and the birefringence is their spread.", "Tensors have x along a and y in the plane of a and b, and a Born tensor is that of the atom at its site's listed position, with a row for each direction of the field. An element's sites are numbered in the structure's order.", "The listed frequencies are harmonic, at Γ and transverse, with each degenerate set given once. Stability away from Γ wasn't calculated.", "The remaining notes are on the crystal's structure and ground state.", "Without a U, the gap in r²SCAN+rVV10 of a compound with moments on an open d shell can be several times too narrow.", "r²SCAN+rVV10 can choose the wrong magnetic order, or give one to a crystal that really has none."], "caution": "Some of these results are doubtful; see the notes after them.", "structure": {"cell": {"a": 15.831, "b": 13.103, "c": 7.006, "beta": 114.24}, "sites": [["N", "8f", 0.2242, 0.0831, 0.1352], ["H", "8f", 0.0481, 0.2415, 0.905], ["H", "8f", 0.0738, 0.0832, 0.3197], ["H", "8f", 0.2096, 0.2367, 0.1784], ["H", "8f", 0.2089, 0.4147, 0.7512], ["H", "8f", 0.2348, 0.0717, 0.5927], ["Mn", "4e", 0, 0.417, 0.25], ["C", "8f", 0.0472, 0.0798, 0.8332], ["C", "8f", 0.0861, 0.1705, 0.9368], ["C", "8f", 0.1, 0.0098, 0.3909], ["C", "8f", 0.1754, 0.17, 0.0894], ["C", "8f", 0.1892, 0.0061, 0.5421], ["Br", "8f", 0.1036, 0.4363, 0.0236], ["Br", "8f", 0.114, 0.2777, 0.4915]], "relaxed_in": "r²SCAN+rVV10", "starting_structure": "a measured one from the Crystallography Open Database"}, "values": {"static_permittivity": 6.32, "electronic_permittivity": 3.49, "ionic_permittivity": 2.84, "refractive_index": 1.87, "principal_refractive_indices": [1.724, 1.9, 1.97], "birefringence": 0.246, "reflectance_below_the_gap": 0.092, "electronic_polarisability_Å3_per_formula_unit": 35.8, "static_permittivity_tensor": [[5.96, 0, -0.12], [0, 6.39, 0], [-0.12, 0, 6.61]], "electronic_permittivity_tensor": [[3.4, 0, 0.45], [0, 3.61, 0], [0.45, 0, 3.45]], "born_charges_e": [{"site": "N", "mean": -0.5, "tensor": [[-0.61, 0.08, -0.63], [-0.11, -0.05, 0.02], [-0.55, 0.04, -0.84]]}, {"site": "H1", "mean": 0.24, "tensor": [[0.19, 0, -0.03], [0.01, 0.38, 0.07], [-0.06, 0.09, 0.17]]}, {"site": "H2", "mean": 0.2, "tensor": [[0.14, 0.01, -0.05], [0.03, 0.31, 0.08], [-0.05, 0.08, 0.15]]}, {"site": "H3", "mean": 0.26, "tensor": [[0.28, -0.02, 0.07], [-0.01, 0.24, -0.04], [0.1, 0.03, 0.27]]}, {"site": "H4", "mean": 0.78, "tensor": [[0.8, 0.01, 0.47], [0.05, 0.59, 0.12], [0.48, 0.13, 0.94]]}, {"site": "H5", "mean": 0.26, "tensor": [[0.29, 0.03, 0.07], [0.01, 0.23, -0.01], [0.07, 0.03, 0.27]]}, {"site": "Mn", "mean": 2.46, "tensor": [[2.27, 0, -0.1], [0, 2.54, 0], [0.01, 0, 2.56]]}, {"site": "C1", "mean": 0.33, "tensor": [[0.25, 0, 0.3], [-0.06, 0.36, -0.01], [0.29, 0.18, 0.38]]}, {"site": "C2", "mean": -0.29, "tensor": [[-0.21, -0.15, -0.34], [-0.44, -0.22, -0.6], [-0.43, -0.28, -0.44]]}, {"site": "C3", "mean": -0.3, "tensor": [[-0.39, -0.08, -0.23], [-0.35, -0.28, -0.39], [-0.11, -0.04, -0.25]]}, {"site": "C4", "mean": 0.3, "tensor": [[0.31, -0.27, 0.2], [0.38, 0.08, 0.56], [0.31, -0.17, 0.51]]}, {"site": "C5", "mean": 0.14, "tensor": [[0.33, -0.18, 0.24], [0.3, -0.09, 0.37], [0.07, -0.2, 0.18]]}, {"site": "Br1", "mean": -1.33, "tensor": [[-1.45, 0.01, 0.17], [0, -1.26, 0.29], [0.05, 0.27, -1.3]]}, {"site": "Br2", "mean": -1.32, "tensor": [[-1.07, 0.09, -0.21], [0.08, -1.56, 0.15], [-0.17, 0.09, -1.32]]}], "infrared_active_frequencies_cm-1": [52, 57, 62, 74, 76, 78, 88, 91, 93, 96, 107, 108, 110, 120, 139, 143, 153, 160, 163, 174, 190, 273, 334, 405, 412, 414, 483, 566, 624, 649, 663, 729, 747, 776, 793, 841, 882, 883, 941, 953, 1002, 1003, 1017, 1021, 1030, 1030, 1056, 1071, 1086, 1107, 1122, 1205, 1220, 1232, 1240, 1306, 1316, 1341, 1368, 1393, 1483, 1504, 1530, 1539, 1608, 1617, 1659, 1660, 3167, 3177, 3185, 3185, 3202, 3209, 3212, 3213, 3248, 3249], "permittivity_that_each_adds": [0.06, 0.0, 0.2, 0.13, 0.1, 0.06, 0.11, 0.22, 0.09, 0.15, 0.16, 0.16, 0.09, 0.16, 0.26, 0.01, 0.14, 0.35, 0.0, 0.24, 0.01, 0.0, 0.0, 0.0, 0.0, 0.0, 0.0, 0.0, 0.0, 0.0, 0.0, 0.0, 0.0, 0.0, 0.03, 0.0, 0.0, 0.0, 0.0, 0.0, 0.0, 0.0, 0.0, 0.0, 0.0, 0.0, 0.0, 0.0, 0.0, 0.0, 0.0, 0.01, 0.0, 0.0, 0.0, 0.0, 0.0, 0.0, 0.0, 0.0, 0.01, 0.01, 0.0, 0.0, 0.01, 0.0, 0.0, 0.0, 0.0, 0.0, 0.0, 0.0, 0.0, 0.0, 0.0, 0.0, 0.02, 0.0], "other_optical_frequencies_cm-1": [42, 48, 51, 59, 63, 68, 76, 81, 86, 93, 94, 101, 106, 108, 109, 112, 129, 141, 146, 150, 166, 169, 177, 189, 270, 335, 403, 415, 416, 481, 569, 624, 649, 663, 730, 751, 776, 806, 835, 876, 885, 943, 952, 999, 1004, 1017, 1024, 1027, 1033, 1054, 1069, 1085, 1108, 1121, 1202, 1218, 1229, 1244, 1308, 1316, 1341, 1372, 1389, 1483, 1505, 1531, 1538, 1608, 1618, 1659, 1659, 3167, 3177, 3185, 3186, 3202, 3209, 3212, 3214, 3246, 3251], "highest_polar_longitudinal_frequency_cm-1": 3270}, "ground_state": {"method": "r²SCAN+rVV10", "program": "dft", "energy_above_hull_meV_per_atom": 178, "magnetic_order": "antiferromagnetic", "kind_of_order_is_decided_in_this_method": false}, "notes_on_the_results": {"notes": ["Of the 2.84 that the ions add to the mean permittivity, 0.35 comes from the vibration at 160 cm⁻¹ (kinetic energy 68% Mn and 28% Br), 0.26 from that at 139 cm⁻¹ (54% Mn and 39% Br) and 0.24 from that at 174 cm⁻¹ (80% Mn and 19% Br). The lowest vibration that adds 0.1 or more is at 62 cm⁻¹ (83% Br), and adds 0.20. The polar vibrations' mean frequency, weighted by what each adds and taken over inverse squares, is 103 cm⁻¹. That leaves out those under 62 cm⁻¹, which together add only 0.06.", "The lowest optical vibration's kinetic energy is 71% Br and 22% C, and the highest one's 93% H.", "Where the gap without exact exchange is narrow or closed, as it is here, HSE06's electronic permittivity can be far off.", "The structure's symmetry forbids piezoelectricity.", "For comparison, the crystal was relaxed again and calculated wholly in PBEsol, with a U of 3.9 eV on Mn, without dispersion forces. Its volume there is 3.1% larger. Its gap on the k-mesh is then 1.09 eV. That gives a mean electronic permittivity of 3.85 and a static one of 7.79, with the lowest vibration at 35 cm⁻¹. That relaxation, and any run in PBEsol with phonons or Berry phases, count in this record's times, but not in its values.", "The remaining notes are on the crystal's structure and ground state.", "The magnetic order is undecided, since the lowest states are too close to rank with confidence.", "The gap depends on the order: in r²SCAN+rVV10 and on the same k-points, another state, with a net moment of 5.0 μB per formula unit, has a gap that is 0.08 eV narrower."]}, "run_times": {"this_property": ["r²SCAN+rVV10 finite-difference Γ-point phonons with their ground state, 2 runs (54 atoms, spin-polarised): 2.1 h (147 k-points) and 2.2 h (36 k-points) on 16 vCPUs.", "r²SCAN+rVV10 single point with Berry-phase polarisation, 82 runs (54 atoms, 96 k-points, spin-polarised): 44 s to 4.5 min each on 16 vCPUs, summing to 2.9 h.", "HSE06 single point (54 atoms, 18 k-points, spin-polarised): 4.0 min on 16 vCPUs (Intel Xeon).", "HSE06 DFPT permittivity and Born charges with their ground state (54 atoms, 18 k-points, further k-points of its own for the field's response, spin-polarised): 38 min on 32 vCPUs (Intel Xeon).", "PBEsol+U single point (54 atoms, 18 k-points, spin-polarised): 15 s on 16 vCPUs (AMD EPYC).", "PBEsol+U relaxation, 2 runs (54 atoms, spin-polarised): 45 s (18 k-points, 10 steps) and 58 s (75 k-points, 2 steps) on 16 vCPUs.", "PBEsol+U single point with band energies, 3 runs (54 atoms, 75 k-points, spin-polarised): from 46 s (bands at 43 k-points) to 1.7 min (bands at 61 k-points) on 16 vCPUs (AMD EPYC), summing to 3.5 min.", "PBEsol+U DFPT Γ-point phonons, permittivity and Born charges with their ground state (54 atoms, 36 k-points, 4×4×4 k-mesh for the field's response in a reduced basis, spin-polarised): 2.8 h on 16 vCPUs (AMD EPYC).", "Together these used 181 vCPU-hours."]}}